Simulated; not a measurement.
{"formula": "Cs2MgVCl6", "space_group": "P-3m1", "property": "refractive index and optical absorption", "method": {"name": "r²SCAN+U+rVV10 by independent particles, moved to HSE06's gap, without excitons, local fields, phonons or spin–orbit coupling", "program": "dft", "known_error": "We have no test on magnets, and in our tests on 54 other crystals with direct gaps over 1.2 eV, it missed the refractive index measured below the gap by 3% on average."}, "notes": ["In a magnet one shift for all transitions is crude, and those within an ion's own shell, which colour many such crystals, are missing.", "The onsets share the error of HSE06's gap. In our tests on 44 magnetic insulators of 3d metals, HSE06 missed the measured gap, mostly an edge of absorption, by 0.7 eV on average, and was usually too wide.", "The remaining notes are on the crystal's structure and ground state.", "In our tests on five chlorides and bromides, the gap in r²SCAN with a U was up to 1.5 eV too narrow.", "r²SCAN+U+rVV10 can choose the wrong magnetic order, or give one to a crystal that really has none."], "caution": "Some of these results are doubtful; see the notes after them.", "structure": {"cell": {"a": 7.178, "c": 6.103}, "sites": [["Cs", "2d", "1/3", "2/3", 0.2553], ["Mg", "1a", 0, 0, 0], ["V", "1b", 0, 0, 0.5], ["Cl", "6i", 0.1586, 0.8414, 0.7498]], "relaxed_in": "r²SCAN+U+rVV10 (U = 1 eV on V)", "starting_structure": "a calculated one, made by putting other elements into a structure from the Materials Project or the Crystallography Open Database and relaxing it with the learned potential PET-OMat"}, "values": {"refractive_index_at_long_wavelengths": 1.7, "electronic_permittivity": 2.9, "refractive_index_at_589_nm": 1.72, "refractive_index_at_589_nm_by_polarisation": {"across c": 1.72, "along c": 1.74}, "birefringence_at_long_wavelengths": 0.016, "birefringence_at_589_nm": 0.017, "abbe_number": 52, "onset_of_direct_absorption_at_1_per_μm_eV": 5.43, "onset_above_band_gap_eV": 0.85, "onset_of_direct_absorption_at_10_per_μm_eV": 7.05, "direct_absorption_at_589_nm_per_μm": 0, "efficiency_of_an_ideal_solar_cell_0.5_μm_thick_by_direct_absorption_percent": 0.0}, "ground_state": {"method": "r²SCAN+U+rVV10", "program": "dft", "energy_above_hull_meV_per_atom": 6, "magnetic_order": "antiferromagnetic"}, "notes_on_the_results": {"notes": ["Every transition is moved up by 1.11 eV, which makes the least direct gap 4.58 eV, as in HSE06. That is also its band gap.", "The transition across r²SCAN+U+rVV10's least direct gap is forbidden or nearly so: its Kane energy 2|p|²/m is under 0.01 eV. No transition at that point up to 3.0 eV higher has a mean Kane energy of 1 eV.", "Direct absorption that is under 1 per μm, but can still matter in a thick piece, begins at the least direct gap of 4.58 eV.", "Some polarisation reaches 1 per μm at 5.42 eV, but from 5.83 to 6.42 eV none does, and only at 6.62 eV do they all. By axis, it is first reached at 5.63 eV across c and 5.42 eV along c. In between, the strongest absorption falls back to 0.14 per μm, at 6.00 eV.", "Up to 12 eV, the mean ε₂, smoothed by 0.1 eV, has peaks of 1.0 at 7.2 eV, 3.1 at 8.3 eV, 4.0 at 9.7 eV and 4.1 at 10.6 eV.", "A weaker band lies below the main absorption, and the onset at 1 per μm may be either's."]}, "run_times": {"this_property": ["HSE06 single point with band energies (20 atoms, 16 k-points, bands at 3 k-points, spin-polarised): 36 s on 16 vCPUs (AMD EPYC).", "r²SCAN+U+rVV10 single point with independent-particle optics (20 atoms, 108 k-points, 191 bands, k·p interpolation between the k-points, spin-polarised): 52 s on 16 vCPUs (AMD EPYC).", "r²SCAN+U+rVV10 single point with independent-particle optics (20 atoms, 108 k-points, 1 k-point for the optics, 52 empty bands, spin-polarised): 77 s on 16 vCPUs (Intel Xeon).", "Together these used 44 vCPU-minutes."]}}